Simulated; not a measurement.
{"formula": "La4GeSbTe2", "space_group": "P2/m", "property": "Bader charges", "method": {"name": "r²SCAN+rVV10, with Bader's analysis of the density", "program": "our DFT code", "known_error": "In our tests on over 100 crystals, our DFT code's and VASP's mean charges of an element differed by 0.01 e in the median, and by about 0.3 e at most, in perchlorates, where our DFT code's match a calculation with all the electrons."}, "notes": ["A Bader charge is not an oxidation state: in a salt it's usually smaller, and in an alloy it also counts how the atoms share the space.", "Our own script averages the atoms' charges, and gives any maximum of the density on a bond between two like atoms of a non-metal or metalloid to those atoms.", "Electrons between the atoms, as in an electride, count as an atom's unless the density has a maximum there.", "The values leave out spin–orbit coupling."], "structure": {"cell": {"a": 7.888, "b": 4.538, "c": 7.914, "beta": 109.27}, "sites": [["La", "2m", 0.2447, 0, 0.7654], ["La", "2n", 0.2339, 0.5, 0.2294], ["Ge", "1a", 0, 0, 0], ["Sb", "1e", 0.5, 0.5, 0], ["Te", "1f", 0, 0.5, 0.5], ["Te", "1g", 0.5, 0, 0.5]], "relaxed_in": "r²SCAN+rVV10", "starting_structure": "a calculated one from the Alexandria database"}, "values": {"mean_charges_e": {"La": 1.57, "Ge": -1.91, "Sb": -1.67, "Te": -1.35}, "mean_basin_volumes_Å3": {"La": 24.5, "Ge": 38.7, "Sb": 43.2, "Te": 43.8}}, "ground_state": {"method": "r²SCAN+rVV10", "program": "our DFT code", "energy_above_hull_meV_per_atom": 5, "magnetic_order": "none"}, "run_times": {"this_property": ["Our DFT code, r²SCAN+rVV10 single point with Bader charges (8 atoms, 336 k-points): 19 s on 16 vCPUs (AMD EPYC)."]}}